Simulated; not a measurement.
{"formula": "HfRh3", "space_group": "Pm-3m", "property": "relaxed structure and ground state", "method": {"name": "LAK", "program": "VASP 6.6.1", "in_general": "The crystal is relaxed with density functional theory in VASP, a plane-wave PAW code, using LAK, a meta-GGA functional, with spin. DFT starts from a learned potential's guess (PET-MAD or PET-OMat) where that lies near the starting structure, and from the starting structure too where the guess goes far. A few collinear magnetic orders are tried wherever a moment survives, and the relaxation keeps the starting symmetry unless such an order lowers it. All this is at 0 K, for perfectly ordered crystals, without zero-point energy, spin–orbit coupling, a Hubbard U or long-range dispersion forces. VASP gives the energies, forces and stresses, and our own optimiser moves the atoms and the cell, with the stress corrected for the finite cutoff."}, "structure": {"cell": {"a": 3.974}, "sites": [["Hf", "1a", 0, 0, 0], ["Rh", "3c", 0, 0.5, 0.5]], "relaxed_in": "LAK", "starting_structure": "a measured one from the Crystallography Open Database", "before_relaxation": {"space_group": "Pm-3m", "cell": {"a": 3.911}, "sites": [["Hf", "1a", 0, 0, 0], ["Rh", "3c", 0, 0.5, 0.5]]}}, "values": {"volume_Å3_per_atom": 15.69, "density_g_per_cm3": 12.89, "formation_energy_eV_per_atom": -0.753, "band_gap_eV": 0.0, "magnetic_order": "none"}, "measured": ["Measured at an unlisted temperature: a = 3.911 Å (Transactions of the American Institute of Mining, Metallurgical and Petroleum Engineers 215, 976, 1959; COD 1537856). The relaxed volume is 4.9% larger."], "notes_on_the_results": {"notes": ["Relaxed HfRh₃: space group Pm-3m, 4 atoms in the primitive cell, 15.69 Å³ per atom, 12.89 g/cm³", "Neighbours: Hf has 12 Rh at 2.81 Å [cuboctahedron]. Rh has 4 Hf at 2.81 Å and 8 Rh at 2.81 Å [cuboctahedron]. The shortest Hf–Hf distance is 3.97 Å.", "Formation energy: −0.753 eV per atom, from hcp Hf (space group P6_3/mmc) and fcc Rh (space group Fm-3m).", "Magnetism: no moments. No lower state came from starting with parallel spins.", "Band gap (LAK): none, so it is a metal. The density of states at the Fermi level, averaged over about 0.1 eV, is 0.79 per eV per atom."]}, "run_times": {"this_calculation": ["VASP, LAK single point, 3 runs (4 atoms, light settings): from 37 s (500 k-points) to 2.3 min (5×5×5 k-mesh, spin-polarised) on 4 vCPUs (AMD EPYC), summing to 4.4 min.", "The learned potential PET-OMat, finite-difference Hessian to precondition DFT's relaxation, 2 runs (4 atoms): 7 to 10 s each on 4 vCPUs (AMD EPYC).", "VASP, LAK relaxation (4 atoms, 500 k-points, 4 steps): 2.1 min on 4 vCPUs (Intel Xeon).", "VASP, LAK relaxation (4 atoms, 2,048 k-points, 3 steps): 2.1 min on 16 vCPUs (Intel Xeon).", "VASP, LAK single point with band energies (4 atoms, 686 k-points, bands at 100 k-points): 2.2 min on 4 vCPUs (AMD EPYC).", "Together these used 69 vCPU-minutes."]}}